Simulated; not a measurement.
{"formula": "Au7In2SnBi2", "space_group": "C2/m", "property": "relaxed structure and formation energy", "method": {"name": "r²SCAN", "program": "our DFT code", "known_error": "On alloys and other crystals with few anions or none in our tests, it missed measured formation enthalpies by 0.05 eV per atom and volumes by 1.5% on average. Its competing phases and elements may have used any of our builds. Put on one zero, their energies agreed within 0.13 meV per atom in nine of ten, but about one magnetic run in fifty ended in another state."}, "notes": ["A learned potential took the relaxation's first steps, and DFT finished it. No distortion of lower symmetry was looked for, except any that an order of spins or orbitals brings, so the crystal may be unstable against one.", "The values with spin–orbit coupling rest on a further run, with no atom moved. All the others leave it out. In our tests on six compounds, our DFT code and VASP differed by 0.01 eV per atom on average in the coupling's effect on the formation energy.", "The hull is built from a list of measured and predicted phases of these elements, in the same method. Most of those were relaxed by a learned potential and then loosely by DFT, which in a few left the potential's cell as it was.", "In our tests the cohesive energies of 22 transition metals missed by 0.4 eV per atom on average, and a compound carries its elements' errors in proportion.", "Without spin–orbit coupling, which lowers free atoms of Tl, Pb, Bi and Po, the cohesive energy is too high.", "The states at the Fermi level are averaged over about 0.1 eV.", "A label such as Au1 counts that element's sites, in the structure's order.", "Our list of phases has no other structure of this formula, so none was compared.", "r²SCAN puts grey tin, the reference for Sn, about 0.1 eV per atom too far below white tin, the metal (against the real difference in Mehl et al., arXiv:2010.07168). So a metal's formation energy can be about 0.1 eV too high for each Sn atom, as our fit to measured intermetallics also finds, with a wide scatter. That changes its energy above the hull only where elemental Sn is a competing phase."], "structure": {"cell": {"a": 6.016, "b": 5.858, "c": 15.856, "beta": 94.78}, "sites": [["Au", "2a", 0, 0, 0], ["Au", "4i", 0.1182, 0, 0.424], ["Au", "8j", 0.2109, 0.2489, 0.8609], ["In", "4i", 0.0668, 0, 0.2549], ["Sn", "2b", 0, 0.5, 0], ["Bi", "4i", 0.3846, 0, 0.5875]], "relaxed_in": "r²SCAN", "before_relaxation": {"source": "a calculated one from the Alexandria database", "space_group": "C2/m", "cell": {"a": 6.085, "b": 5.916, "c": 16.068, "beta": 96.01}, "sites": [["Au", "2a", 0, 0, 0], ["Au", "4i", 0.1031, 0, 0.4245], ["Au", "8j", 0.2059, 0.2488, 0.8606], ["In", "4i", 0.0792, 0, 0.2562], ["Sn", "2b", 0, 0.5, 0], ["Bi", "4i", 0.4002, 0, 0.5866]]}}, "values": {"formation_energy_eV_per_atom": -0.019, "energy_above_hull_meV_per_atom": 106, "cohesive_energy_eV_per_atom": 3.07, "band_gap_eV": 0.0, "states_at_fermi_level_per_eV_per_atom": 0.38, "unenhanced_sommerfeld_coefficient_mJ_per_K2_per_mol_of_atoms": 0.88, "density_g_per_cm3": 12.79, "volume_Å3_per_atom": 23.2, "magnetic_order": "none", "formation_energy_with_spin_orbit_eV_per_atom": -0.009, "band_gap_with_spin_orbit_eV": 0.0, "states_at_fermi_level_with_spin_orbit_per_eV_per_atom": 0.35, "dimensions_of_bonding": 3, "is_polar": false, "nearest_neighbours_Å": {"Au–In": 2.67, "Au–Bi": 2.93, "Au–Sn": 2.93}, "neighbours": {"Au1": "4 Sn (2 at 2.93 and 2 at 3.01 Å) and 8 Au (4 at 3.01 and 4 at 3.07 Å) [cuboctahedron]", "Au2": "1 In at 2.67 Å, 1 Au at 2.90 Å and 5 Bi (3 at 2.93 and 2 at 3.01 Å)", "Au3": "2 In at 2.78 and 2.79 Å, 6 Au at 2.92 to 3.07 Å and 2 Sn at 3.02 and 3.06 Å", "In": "5 Au (1 at 2.67, 2 at 2.78 and 2 at 2.79 Å)", "Sn": "12 Au at 2.93 to 3.06 Å [cuboctahedron]", "Bi": "5 Au (3 at 2.93 and 2 at 3.01 Å) and 1 Bi at 3.21 Å"}, "shortest_distances_of_other_pairs_Å": {"In–Bi": 3.84}, "lowest_mixture_of_other_formulas": [{"formula": "Au2InBi", "space_group": "Pmmn", "share_of_atoms": 0.444, "formation_energy_eV_per_atom": -0.155, "structure_is_by_analogy": true}, {"formula": "Au2InSn", "space_group": "P2_1/m", "share_of_atoms": 0.222, "formation_energy_eV_per_atom": -0.214, "structure_is_from": "Alexandria"}, {"formula": "Au3SnBi2", "space_group": "Cmcm", "share_of_atoms": 0.167, "formation_energy_eV_per_atom": -0.056, "structure_is_from": "Alexandria"}, {"formula": "Au", "share_of_atoms": 0.167}], "energy_above_that_mixture_meV_per_atom": 106}, "notes_on_the_results": {"notes": ["The formation energy is relative to fcc Au, tetragonal In, grey Sn and rhombohedral Bi.", "No lower state came from starting with parallel spins."]}, "run_times": {"relaxation_and_ground_state": ["The learned potential PET-MAD, first guess at the structure, which DFT may not use (12 atoms): 10 s on 4 vCPUs (Intel Xeon).", "Our DFT code, r²SCAN single point, 2 runs (12 atoms): 20 s (120 k-points, light settings) and 22 s (32 k-points, spin-polarised) on 4 vCPUs (Intel Xeon).", "Our DFT code, r²SCAN single point, 3 runs (12 atoms): from 5 s to 13 s (both of those: 120 k-points, spin-polarised, light settings) on 16 vCPUs, summing to 27 s.", "Our DFT code, r²SCAN relaxation, 2 runs (12 atoms, 6 steps): 18 s (192 k-points) and 20 s (392 k-points) on 16 vCPUs.", "Our DFT code, r²SCAN single point with band energies (12 atoms, 192 k-points, bands at 232 k-points): 27 s on 16 vCPUs (Intel Xeon).", "Our DFT code, r²SCAN single point with density of states (12 atoms, 98 k-points, 784-point k-mesh for the density of states): 33 s on 16 vCPUs (Intel Xeon).", "Our DFT code, r²SCAN+SOC single point with density of states (12 atoms, 98 k-points, 784-point k-mesh for the density of states): 42 s on 16 vCPUs (AMD EPYC).", "Together these used 48 vCPU-minutes."]}}